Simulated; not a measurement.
{"formula": "Zr4ZnSi", "space_group": "P4/mcc", "property": "electric field gradients and quadrupole couplings", "method": {"name": "r²SCAN", "program": "dft", "known_error": "In our tests on 74 crystals, 83 quadrupole couplings of various elements lay typically 10% from the measured ones, and within 25% four times in five, though small ones can be far off."}, "notes": ["The gradients are for atoms at rest. Vzz is the tensor's principal value of largest size. A coupling is the size of eQVzz/h, for the isotope's tabulated quadrupole moment Q (Stone, IAEA, INDC(NDS)-0833, 2021)."], "caution": "Some of these results are doubtful; see the notes after them.", "values": {"sites": {"Zr": {"Vzz_1e21_V_per_m2": 6.64, "asymmetry": 0.03, "isotope": "91Zr", "quadrupole_coupling_size_MHz": 28.3, "highest_NQR_line_MHz": 8.48}, "Zn": {"Vzz_1e21_V_per_m2": 5.06, "asymmetry": 0.0, "Vzz_axis": "along c (towards a neighbouring Zn)", "isotope": "67Zn", "quadrupole_coupling_size_MHz": 14.9, "highest_NQR_line_MHz": 4.48}, "Si": {"Vzz_1e21_V_per_m2": 4.68, "asymmetry": 0.0}}}, "structure": {"cell": {"a": 6.696, "c": 5.284}, "sites": [["Zr", "8m", 0.1583, 0.3504, 0], ["Zn", "2a", 0, 0, 0.25], ["Si", "2c", 0.5, 0.5, 0.25]], "relaxed_in": "r²SCAN", "starting_structure": "a calculated one from the Alexandria database"}, "ground_state": {"method": "r²SCAN", "program": "dft", "energy_above_hull_meV_per_atom": 23, "magnetic_order": "none"}, "notes_on_the_results": {"notes": ["At Zr and Si, a coarser mesh of k-points may change the gradient by up to a quarter, or by 0.04 × 10²¹ V/m² where it is small."]}, "run_times": {"this_property": ["r²SCAN single point with electric field gradients (12 atoms, 768 k-points): 11 s on 16 vCPUs (AMD EPYC).", "r²SCAN single point with electric field gradients (12 atoms, 360 k-points): 18 s on 4 vCPUs (AMD EPYC).", "Together these used 4.1 vCPU-minutes."]}}